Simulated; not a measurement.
{"material": "Pd(111) on ScPO₄(100) (zircon structure)", "family": "metal films on oxides and halides", "design": {"metal": "Pd(111)", "substrate": "ScPO4(100)"}, "interface": "Pd(111) on ScPO₄(100) (zircon structure)", "metal_structure": "fcc", "model": "A clean film on a clean face, at 0 K. It is strained to a common cell with at least six of its atoms to a layer, and never to a smaller one or a multiple of that, even where the two lattices match, so it usually meets the face at many different sites. The work of adhesion is the work to part them, or twice the metal's surface energy if that is less. The contact angle follows from it by the Young–Dupré equation.", "method": "r²SCAN+rVV10 with PAW at 450 eV, in the DFT code. The learned potential PET-MAD searched for the face's reconstruction and the film's placing, and DFT relaxed the lowest that it found, with the ceramic's lower half held and the film's outer layers rigid. There is no dipole correction. Each material's crystal and surface energy, and an insulator's band edges, were calculated once beforehand, and aren't among this design's timed runs.", "check_against_measurements": {"summary": "The work of adhesion was compared with published wetting, mostly read at second hand (Harding 1970, Ogino 1973, Li 1992, Gladkikh 2015, and others). Nearly all is of liquid drops, whose works were divided by 0.78, the median ratio of the liquids' measured tensions to the calculated surface energies. On 46 pairs, changes were 0.73 J/m² off, against 0.84 for predicting none, but changes of substrate alone were no better than predicting none, and Fe, Co and Ni on silica came out about 1 J/m² too low. So the least change is supported only for a change of metal. A single contact angle, fitted to all pairs, does better, at 0.60. Pairs that reacted in the laboratory were left out, though some are allowed here, such as Ti on MgO. The angle was not scored, and the height and the barrier are unchecked. Three pairs that were found later, on Y₂O₃ and BaTiO₃, were missed by 0.4 to 0.6 J/m², and leave those figures nearly as they are. Only 16 of the listed crystals were compared, so the rest are unchecked, as are films of Sb, Bi and compounds.", "properties": {"work of adhesion": {"bar": "missed, with an error in a change of 0.73 J/m² where at most 0.45 was allowed, and 73% of signs right where 80% were needed", "least_change_taken_as_resolved": "0.8 J/m²"}}, "failed": {"a work of adhesion's change between two substrates": "an error in a change of 0.68 J/m², against a bar of 0.45 and 0.60 for predicting no change"}}, "known_limit": "The work to part is the strained film's, while the metal's surface energy is the unstrained one. The contact angle, the cap on the work of adhesion and any interface energy therefore mix the two, and may be biased where the strain changes the film's area by over 5%, as it does in this cell. The size of that bias wasn't calculated.", "work_of_adhesion_J_per_m2": 0.78, "work_to_part_J_per_m2": 0.78, "work_to_part_before_sides_relax_J_per_m2": 0.91, "work_to_part_by_PET_MAD_J_per_m2": 0.51, "given_back_as_sides_relax_J_per_m2": {"film": 0.02, "ceramic": 0.11}, "contact_angle_degrees": 126, "metal_surface_energy_J_per_m2": 1.89, "ceramic_surface_energy_mean_of_both_faces_J_per_m2": 0.94, "first_layer_above_highest_ceramic_atom_angstrom": 2.0, "first_layer_to_nearest_ceramic_atom": {"Pd–O": {"least_angstrom": 2.17, "mean_angstrom": 2.73, "film_atoms": 16, "film_atoms_near_the_least": 6, "near_means_within_angstrom": 0.35}, "Pd–Sc": {"least_angstrom": 3.11, "mean_angstrom": 3.65, "film_atoms": 16, "film_atoms_near_the_least": 4, "near_means_within_angstrom": 0.35}, "Pd–P": {"least_angstrom": 3.18, "mean_angstrom": 3.66, "film_atoms": 16, "film_atoms_near_the_least": 5, "near_means_within_angstrom": 0.35}}, "in_the_top_angstrom_of_a_cell_of_the_bare_face": "2 O", "area_angstrom2": 114.0, "film_principal_strains": [0.052, 0.033], "angle_as_laid_between_film_shortest_in_plane_bond_and_face_shortest_repeat_degrees": 0.0, "k_mesh": [4, 2, 1], "electron_barrier_with_HSE06_edges_eV": 2.67, "ceramic_HSE06_gap_on_its_mesh_eV": 6.75, "barrier_range_over_the_middle_atoms_eV": 0.24, "barrier_definition": "The bulk's HSE06 conduction edge, lined up on the electrostatic potential at the slab's middle atoms, less the slab's r²SCAN+rVV10 Fermi level. The range is the span of those atoms' line-ups. That span is between single sites of a thin, relaxed slab, and isn't the mean's error. In 173 test designs the innermost atoms alone moved the mean by at most about 0.25 eV.", "bulk_HSE06_and_r2SCAN_edges_seconds_on_16_CPUs": 99, "crystals": ["ScPO₄ is indexed in I41/amd, with a = 6.565 Å, c = 5.790 Å, as DFT relaxed it. It started from the Crystallography Open Database's entry 9001949, which PET-MAD relaxed first."], "structure_relaxed_by_PET_MAD": {"cell_angstrom": [[5.79, 0.0, 0.0], [0.0, 19.695, 0.0], [0.0, 0.0, 28.577]], "elements": ["O", "O", "O", "O", "O", "O", "Sc", "Sc", "Sc", "Sc", "Sc", "Sc", "P", "P", "P", "O", "O", "O", "P", "P", "P", "O", "O", "O", "O", "O", "O", "O", "O", "O", "O", "O", "O", "O", "O", "O", "O", "O", "O", "O", "O", "O", "Sc", "Sc", "Sc", "Sc", "Sc", "Sc", "P", "P", "P", "P", "P", "P", "O", "O", "O", "O", "O", "O", "O", "O", "O", "O", "O", "O", "O", "O", "O", "O", "O", "O", "O", "O", "O", "O", "O", "O", "Sc", "Sc", "Sc", "Sc", "Sc", "Sc", "P", "P", "P", "P", "P", "P", "O", "O", "O", "O", "O", "O", "O", "O", "O", "O", "O", "O", "O", "O", "O", "O", "O", "O", "Pd", "Pd", "Pd", "Pd", "Pd", "Pd", "Pd", "Pd", "Pd", "Pd", "Pd", "Pd", "Pd", "Pd", "Pd", "Pd", "Pd", "Pd", "Pd", "Pd", "Pd", "Pd", "Pd", "Pd", "Pd", "Pd", "Pd", "Pd", "Pd", "Pd", "Pd", "Pd", "Pd", "Pd", "Pd", "Pd", "Pd", "Pd", "Pd", "Pd", "Pd", "Pd", "Pd", "Pd", "Pd", "Pd", "Pd", "Pd", "Pd", "Pd", "Pd", "Pd", "Pd", "Pd", "Pd", "Pd", "Pd", "Pd", "Pd", "Pd", "Pd", "Pd", "Pd", "Pd"], "positions_angstrom": [[3.948, 0.001, 5.501], [3.948, 6.566, 5.501], [3.948, 13.131, 5.501], [3.288, 3.282, 5.5], [3.288, 9.847, 5.5], [3.288, 16.412, 5.5], [1.54, 3.284, 6.745], [1.54, 9.849, 6.745], [1.54, 16.414, 6.745], [5.697, 0.0, 6.744], [5.697, 6.565, 6.744], [5.697, 13.13, 6.744], [2.901, 0.0, 6.591], [2.901, 6.565, 6.591], [2.901, 13.13, 6.591], [1.876, 5.397, 6.571], [1.876, 11.962, 6.571], [1.876, 18.528, 6.571], [4.336, 3.283, 6.59], [4.336, 9.848, 6.59], [4.336, 16.413, 6.59], [1.878, 1.169, 6.576], [1.878, 7.734, 6.576], [1.878, 14.299, 6.576], [5.36, 2.115, 6.573], [5.36, 8.68, 6.573], [5.36, 15.245, 6.573], [5.359, 4.452, 6.573], [5.359, 11.017, 6.573], [5.359, 17.582, 6.573], [3.805, 19.693, 7.872], [3.805, 6.563, 7.872], [3.805, 13.128, 7.872], [3.431, 3.284, 7.872], [3.431, 9.849, 7.872], [3.431, 16.414, 7.872], [0.467, 19.694, 8.785], [0.467, 6.564, 8.785], [0.467, 13.129, 8.785], [0.98, 3.283, 8.785], [0.98, 9.848, 8.785], [0.98, 16.413, 8.785], [4.342, 0.0, 9.972], [4.342, 6.565, 9.972], [4.342, 13.13, 9.972], [2.895, 3.282, 9.972], [2.895, 9.848, 9.972], [2.895, 16.413, 9.972], [5.79, 3.282, 9.972], [5.79, 9.848, 9.972], [5.79, 16.413, 9.972], [1.447, 0.0, 9.972], [1.447, 6.565, 9.972], [1.447, 13.13, 9.972], [4.815, 4.47, 9.972], [4.815, 11.035, 9.972], [4.815, 17.6, 9.972], [2.422, 5.378, 9.972], [2.422, 11.943, 9.972], [2.422, 18.508, 9.972], [4.815, 2.095, 9.972], [4.815, 8.66, 9.972], [4.815, 15.225, 9.972], [2.422, 1.187, 9.972], [2.422, 7.752, 9.972], [2.422, 14.318, 9.972], [0.973, 3.283, 11.172], [0.97, 9.846, 11.175], [0.969, 16.415, 11.176], [0.476, -0.004, 11.175], [0.476, 6.569, 11.175], [0.477, 13.132, 11.173], [3.404, 3.281, 12.096], [3.414, 9.837, 12.092], [3.413, 16.416, 12.096], [3.827, 19.679, 12.105], [3.826, 6.582, 12.102], [3.826, 13.134, 12.082], [1.498, 3.282, 13.235], [1.491, 9.846, 13.228], [1.489, 16.415, 13.232], [5.743, 19.7, 13.234], [5.74, 6.559, 13.236], [5.76, 13.129, 13.216], [2.885, 19.697, 13.333], [2.882, 6.562, 13.328], [2.898, 13.128, 13.319], [4.358, 3.28, 13.313], [4.347, 9.854, 13.326], [4.344, 16.407, 13.332], [1.884, 1.178, 13.339], [1.88, 7.741, 13.365], [1.897, 14.305, 13.355], [5.36, 2.104, 13.326], [5.342, 8.671, 13.379], [5.353, 15.236, 13.359], [1.882, 5.386, 13.337], [1.894, 11.954, 13.345], [1.882, 18.519, 13.369], [5.356, 4.459, 13.33], [5.355, 11.025, 13.345], [5.339, 17.59, 13.38], [3.894, 19.726, 14.48], [3.889, 6.54, 14.475], [3.944, 13.121, 14.428], [3.365, 3.273, 14.47], [3.315, 9.871, 14.451], [3.308, 16.399, 14.456], [1.532, 3.307, 16.486], [0.178, 20.521, 16.502], [1.572, 8.211, 16.519], [0.202, 5.773, 16.499], [4.494, 3.31, 16.527], [3.018, 20.506, 16.547], [1.544, 13.134, 16.511], [0.174, 10.66, 16.493], [4.542, 8.204, 16.565], [3.056, 5.773, 16.554], [1.567, 18.061, 16.52], [0.193, 15.612, 16.497], [4.508, 13.139, 16.548], [3.018, 10.651, 16.545], [4.529, 18.047, 16.565], [3.046, 15.593, 16.546], [3.023, 4.093, 18.686], [1.616, 21.319, 18.673], [3.048, 8.992, 18.705], [1.6, 6.538, 18.696], [0.13, 4.067, 18.669], [4.498, 21.321, 18.693], [3.022, 13.95, 18.684], [1.612, 11.471, 18.675], [0.159, 9.018, 18.695], [4.515, 6.539, 18.708], [3.046, 18.846, 18.703], [1.591, 16.392, 18.696], [0.13, 13.924, 18.68], [4.493, 11.469, 18.693], [0.157, 18.866, 18.697], [4.507, 16.391, 18.699], [4.493, 4.883, 20.83], [3.045, 2.421, 20.83], [4.493, 9.807, 20.83], [3.045, 7.345, 20.83], [1.598, 4.883, 20.83], [0.15, 2.421, 20.83], [4.493, 14.731, 20.83], [3.045, 12.269, 20.83], [1.598, 9.807, 20.83], [0.15, 7.345, 20.83], [4.493, 19.654, 20.83], [3.045, 17.192, 20.83], [1.598, 14.731, 20.83], [0.15, 12.269, 20.83], [1.598, 19.654, 20.83], [0.15, 17.192, 20.83], [1.598, 3.242, 23.077], [0.15, 20.475, 23.077], [1.598, 8.166, 23.077], [0.15, 5.704, 23.077], [4.493, 3.242, 23.077], [3.045, 20.475, 23.077], [1.598, 13.089, 23.077], [0.15, 10.627, 23.077], [4.493, 8.166, 23.077], [3.045, 5.704, 23.077], [1.598, 18.013, 23.077], [0.15, 15.551, 23.077], [4.493, 13.089, 23.077], [3.045, 10.627, 23.077], [4.493, 18.013, 23.077], [3.045, 15.551, 23.077]]}, "structure_relaxed_by_DFT": {"cell_angstrom": [[5.79, 0.0, 0.0], [0.0, 19.695, 0.0], [0.0, 0.0, 28.577]], "elements": ["O", "O", "O", "O", "O", "O", "Sc", "Sc", "Sc", "Sc", "Sc", "Sc", "P", "P", "P", "O", "O", "O", "P", "P", "P", "O", "O", "O", "O", "O", "O", "O", "O", "O", "O", "O", "O", "O", "O", "O", "O", "O", "O", "O", "O", "O", "Sc", "Sc", "Sc", "Sc", "Sc", "Sc", "P", "P", "P", "P", "P", "P", "O", "O", "O", "O", "O", "O", "O", "O", "O", "O", "O", "O", "O", "O", "O", "O", "O", "O", "O", "O", "O", "O", "O", "O", "Sc", "Sc", "Sc", "Sc", "Sc", "Sc", "P", "P", "P", "P", "P", "P", "O", "O", "O", "O", "O", "O", "O", "O", "O", "O", "O", "O", "O", "O", "O", "O", "O", "O", "Pd", "Pd", "Pd", "Pd", "Pd", "Pd", "Pd", "Pd", "Pd", "Pd", "Pd", "Pd", "Pd", "Pd", "Pd", "Pd", "Pd", "Pd", "Pd", "Pd", "Pd", "Pd", "Pd", "Pd", "Pd", "Pd", "Pd", "Pd", "Pd", "Pd", "Pd", "Pd", "Pd", "Pd", "Pd", "Pd", "Pd", "Pd", "Pd", "Pd", "Pd", "Pd", "Pd", "Pd", "Pd", "Pd", "Pd", "Pd", "Pd", "Pd", "Pd", "Pd", "Pd", "Pd", "Pd", "Pd", "Pd", "Pd", "Pd", "Pd", "Pd", "Pd", "Pd", "Pd"], "positions_angstrom": [[3.948, 0.001, 5.501], [3.948, 6.566, 5.501], [3.948, 13.131, 5.501], [3.288, 3.282, 5.5], [3.288, 9.847, 5.5], [3.288, 16.412, 5.5], [1.54, 3.284, 6.745], [1.54, 9.849, 6.745], [1.54, 16.414, 6.745], [5.697, 0.0, 6.744], [5.697, 6.565, 6.744], [5.697, 13.13, 6.744], [2.901, 0.0, 6.591], [2.901, 6.565, 6.591], [2.901, 13.13, 6.591], [1.876, 5.397, 6.571], [1.876, 11.962, 6.571], [1.876, 18.528, 6.571], [4.336, 3.283, 6.59], [4.336, 9.848, 6.59], [4.336, 16.413, 6.59], [1.878, 1.169, 6.576], [1.878, 7.734, 6.576], [1.878, 14.299, 6.576], [5.36, 2.115, 6.573], [5.36, 8.68, 6.573], [5.36, 15.245, 6.573], [5.359, 4.452, 6.573], [5.359, 11.017, 6.573], [5.359, 17.582, 6.573], [3.805, 19.693, 7.872], [3.805, 6.563, 7.872], [3.805, 13.128, 7.872], [3.431, 3.284, 7.872], [3.431, 9.849, 7.872], [3.431, 16.414, 7.872], [0.467, 19.694, 8.785], [0.467, 6.564, 8.785], [0.467, 13.129, 8.785], [0.98, 3.283, 8.785], [0.98, 9.848, 8.785], [0.98, 16.413, 8.785], [4.342, 0.0, 9.972], [4.342, 6.565, 9.972], [4.342, 13.13, 9.972], [2.895, 3.282, 9.972], [2.895, 9.848, 9.972], [2.895, 16.413, 9.972], [5.79, 3.282, 9.972], [5.79, 9.848, 9.972], [5.79, 16.413, 9.972], [1.447, 0.0, 9.972], [1.447, 6.565, 9.972], [1.447, 13.13, 9.972], [4.815, 4.47, 9.972], [4.815, 11.035, 9.972], [4.815, 17.6, 9.972], [2.422, 5.378, 9.972], [2.422, 11.943, 9.972], [2.422, 18.508, 9.972], [4.815, 2.095, 9.972], [4.815, 8.66, 9.972], [4.815, 15.225, 9.972], [2.422, 1.187, 9.972], [2.422, 7.752, 9.972], [2.422, 14.318, 9.972], [0.981, 3.282, 11.157], [0.977, 9.845, 11.162], [0.976, 16.414, 11.163], [0.468, -0.006, 11.161], [0.468, 6.571, 11.161], [0.468, 13.131, 11.16], [3.391, 3.282, 12.054], [3.401, 9.837, 12.049], [3.4, 16.421, 12.052], [3.835, 19.671, 12.066], [3.835, 6.588, 12.062], [3.833, 13.132, 12.033], [1.494, 3.282, 13.268], [1.48, 9.845, 13.245], [1.477, 16.414, 13.247], [5.74, 19.708, 13.27], [5.736, 6.552, 13.276], [5.756, 13.129, 13.233], [2.875, 19.697, 13.276], [2.87, 6.563, 13.267], [2.888, 13.129, 13.255], [4.362, 3.279, 13.254], [4.345, 9.856, 13.271], [4.342, 16.407, 13.275], [1.883, 1.179, 13.268], [1.876, 7.744, 13.308], [1.895, 14.307, 13.281], [5.355, 2.101, 13.254], [5.328, 8.67, 13.324], [5.343, 15.233, 13.286], [1.881, 5.384, 13.262], [1.893, 11.953, 13.276], [1.88, 18.516, 13.316], [5.35, 4.46, 13.262], [5.349, 11.027, 13.276], [5.328, 17.591, 13.322], [3.873, 19.731, 14.433], [3.865, 6.533, 14.427], [3.932, 13.12, 14.368], [3.38, 3.271, 14.422], [3.312, 9.884, 14.397], [3.307, 16.39, 14.401], [1.518, 3.327, 16.379], [0.197, 20.548, 16.405], [1.577, 8.23, 16.448], [0.229, 5.789, 16.393], [4.512, 3.333, 16.433], [3.014, 20.522, 16.445], [1.552, 13.154, 16.442], [0.203, 10.689, 16.433], [4.571, 8.225, 16.481], [3.069, 5.783, 16.448], [1.573, 18.087, 16.446], [0.238, 15.63, 16.424], [4.537, 13.162, 16.448], [3.03, 10.667, 16.45], [4.56, 18.065, 16.479], [3.078, 15.595, 16.451], [3.025, 4.094, 18.579], [1.64, 21.325, 18.573], [3.064, 8.993, 18.61], [1.618, 6.533, 18.601], [0.128, 4.066, 18.568], [4.509, 21.321, 18.592], [3.044, 13.957, 18.589], [1.644, 11.466, 18.592], [0.17, 9.02, 18.613], [4.526, 6.533, 18.604], [3.062, 18.853, 18.608], [1.621, 16.396, 18.607], [0.132, 13.917, 18.591], [4.501, 11.472, 18.6], [0.169, 18.878, 18.609], [4.524, 16.394, 18.605], [4.504, 4.874, 20.718], [3.057, 2.412, 20.718], [4.504, 9.797, 20.718], [3.057, 7.335, 20.718], [1.609, 4.874, 20.718], [0.162, 2.412, 20.718], [4.504, 14.721, 20.718], [3.057, 12.259, 20.718], [1.609, 9.797, 20.718], [0.162, 7.335, 20.718], [4.504, 19.645, 20.718], [3.057, 17.183, 20.718], [1.609, 14.721, 20.718], [0.162, 12.259, 20.718], [1.609, 19.645, 20.718], [0.162, 17.183, 20.718], [1.609, 3.232, 22.965], [0.162, 20.465, 22.965], [1.609, 8.156, 22.965], [0.162, 5.694, 22.965], [4.504, 3.232, 22.965], [3.057, 20.465, 22.965], [1.609, 13.08, 22.965], [0.162, 10.618, 22.965], [4.504, 8.156, 22.965], [3.057, 5.694, 22.965], [1.609, 18.004, 22.965], [0.162, 15.542, 22.965], [4.504, 13.08, 22.965], [3.057, 10.618, 22.965], [4.504, 18.004, 22.965], [3.057, 15.542, 22.965]]}, "run_times": ["search of a film's placings with PET-MAD (172 atoms): 116 s on 16 vCPUs (AMD EPYC).", "r²SCAN+rVV10 relaxation of a slab, 5 runs (64 to 172 atoms): 77 to 711 s each on 16 vCPUs (AMD EPYC).", "r²SCAN+rVV10 levels of a slab (172 atoms): 253 s on 16 vCPUs (Intel Xeon)."]}